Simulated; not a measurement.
{"formula": "Na3VF6", "space_group": "P2_1/c", "property": "a calculation that gave no result", "of": {"calculation": "magnetocrystalline anisotropy", "settings": {"functional": "r2SCAN", "self-consistent": false}}, "method": {"name": "magnetocrystalline anisotropy, for the crystal as relaxed in r²SCAN+U (U = 1 eV on V)", "program": "dft"}, "notes": ["The remaining notes are on the crystal's structure and ground state.", "In our tests on five chlorides and bromides, the gap in r²SCAN with a U was up to 1.5 eV too narrow. We have tested no fluoride, whose gap may be several eV too narrow.", "r²SCAN+U can choose the wrong magnetic order, or give one to a crystal that really has none."], "caution": "The crystal's structure or ground state is in some doubt; see the notes after the results.", "structure": {"cell": {"a": 5.454, "b": 5.729, "c": 9.534, "beta": 124.1}, "sites": [["Na", "2a", 0, 0, 0], ["Na", "4e", 0.2225, 0.0635, 0.7443], ["V", "2d", 0.5, 0, 0.5], ["F", "4e", 0.1553, 0.18, 0.4443], ["F", "4e", 0.2563, 0.7199, 0.4257], ["F", "4e", 0.3956, 0.0584, 0.2711]], "relaxed_in": "r²SCAN+U (U = 1 eV on V)", "starting_structure": "a calculated one from the Materials Project"}, "ground_state": {"method": "r²SCAN+U", "program": "dft", "energy_above_hull_meV_per_atom": 0, "magnetic_order": "ferromagnetic", "kind_of_order_is_decided_in_this_method": false}, "notes_on_the_results": {"notes": ["The anisotropy is not settled, since second variation comes out unstable, and self-consistent runs alone aren't made for an order of so low a symmetry. The finest k-mesh has 75 points, with a smearing of 0.05 eV. An unstable response may be the method's fault, or the calculated collinear order may be no minimum.", "The remaining notes are on the crystal's structure and ground state.", "The magnetic order is undecided, since the lowest states are too close to rank with confidence."]}, "run_times": {"this_calculation": ["r²SCAN single point with force-theorem magnetic anisotropy, stopped by an error, 3 runs (20 atoms, 40 k-points, spin-polarised): 35 to 73 s each on 16 vCPUs (AMD EPYC), summing to 2.5 min.", "r²SCAN single point (20 atoms, 40 k-points, spin-polarised): 70 s on 4 vCPUs (AMD EPYC).", "r²SCAN single point (20 atoms, 75 k-points, spin-polarised): 27 s on 16 vCPUs (AMD EPYC).", "pymatgen, Ewald sums of magnetic dipoles: 1 s on 4 vCPUs (AMD EPYC).", "Together these used 52 vCPU-minutes."]}}